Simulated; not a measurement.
{"formula": "RbTlGeO3", "space_group": "P-1", "property": "effective masses", "method": {"name": "r²SCAN without spin–orbit coupling or phonons, as the bare bands' conductivity masses, averaged over each edge's carriers at 300 K", "program": "The DFT code and BoltzTraP2 26.3.1", "known_error": "We have no test on bands as narrow as its holes', whose masses depend strongly on the functional, and whose real carriers often hop as small polarons, while in our tests the electrons' masses of 12 semiconductors were 8% off HSE06's."}, "notes": ["A carrier's mass is the harmonic mean over directions.", "The distance to the next band is the least at one k-point, among the states within 0.1 eV of the edge.", "Spin–orbit coupling on its heavy atoms can change the masses markedly.", "Coordinates of k are in the reciprocal axes of the conventional cell.", "The remaining notes are on the crystal's structure and ground state.", "The gap in r²SCAN is typically 20 to 30% too narrow, by our tests."], "caution": "The crystal's structure or ground state is in some doubt; see the notes after the results.", "values": {"electron_mass_mₑ": 0.74, "electron_masses_by_direction_mₑ": {"at 8° from [1−11]": 0.51, "at 3° from [1−1−1]": 0.75, "at 17° from [110]": 1.3}, "electron_density_of_states_mass_mₑ": 0.77, "effective_density_of_conduction_states_at_300_K_per_cm3": 1.7e+19, "conduction_bottom_at": "zone-boundary point k = (0, 0.5, 0)", "distance_to_the_next_conduction_band_eV": 0.83, "hole_mass_mₑ": 3.7, "hole_masses_by_direction_mₑ": {"at 12° from [110]": 1.8, "at 10° from [1−10]": 4.9, "at 6° from the normal to the ab plane": 21}, "hole_density_of_states_mass_mₑ": 5.4, "effective_density_of_valence_states_at_300_K_per_cm3": 3.1e+20, "valence_top_at": "near k = (0.52, 0.48, 0.29)", "distance_to_the_next_valence_band_eV": 0.26}, "structure": {"cell": {"a": 6.249, "b": 6.696, "c": 7.623, "alpha": 58.93, "beta": 86.06, "gamma": 66.01}, "sites": [["Rb", "2i", 0.2704, 0.2295, 0.2714], ["Tl", "2i", 0.3767, 0.4003, 0.7451], ["Ge", "2i", 0.01, 0.1069, 0.7981], ["O", "2i", 0.0474, 0.7877, 1.016], ["O", "2i", 0.2495, 0.7549, 0.3729], ["O", "2i", 0.2559, 0.1254, 0.6889]], "relaxed_in": "r²SCAN", "starting_structure": "a calculated one from the Open Quantum Materials Database"}, "ground_state": {"method": "r²SCAN", "program": "dft", "energy_above_hull_meV_per_atom": 27, "magnetic_order": "none"}, "notes_on_the_results": {"notes": ["The remaining notes are on the crystal's structure and ground state.", "The crystal's relaxation moved far from the starting structure."]}, "run_times": {"this_property": ["r²SCAN single point with band energies, 5 runs (12 atoms, 48 k-points): from 6 s (bands at 294 k-points) to 23 s (bands at 320 k-points) on 16 vCPUs, summing to 66 s.", "r²SCAN single point with band energies (12 atoms, 48 k-points, bands at 1 k-point): 19 s on 4 vCPUs (Intel Xeon).", "BoltzTraP2, band interpolation and Boltzmann transport (12 atoms, 3 bands, 647 irreducible k-points): 8 s on 4 vCPUs (AMD EPYC).", "Together these used 19 vCPU-minutes."]}}